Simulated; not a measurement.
{"formula": "BaCuScSe3", "space_group": "Cmcm", "property": "core-level binding energy in X-ray photoemission", "of": {"line": "Cu 2p3/2"}, "method": {"name": "HSE06 without the valence electrons' spin–orbit coupling, with a core electron taken out of one atom in a supercell of 36 atoms, and the valence electrons relaxed (ΔSCF)", "program": "dft", "known_error": "In our tests without moments, this calculation in HSE06 put 15 measured lines of elements past Ti too low by 0.4 to 2.8 eV, so only differences between one element's crystals should be set against measurements."}, "notes": ["The hole leaves the supercell charged. The DFT code adds 0.28 eV for its periodic images, with the electrons' permittivity of 6.7 to 8.4 that it gives in r²SCAN.", "Counted from the valence band's top, an energy tells as much of that top as of the atom's charge, and a spectrum that is counted from the Fermi level would lie higher.", "The energies are the calculation's own, with no measured line to set their scale. In the supercell, the DFT code's search for a lower state of the electrons was off. Satellites, vibrations and surfaces are left out.", "The remaining notes are on the crystal's structure and ground state.", "r²SCAN puts Cu's and Ag's filled d levels too high, so such a compound's gap is typically 0.6 to 1.1 eV too narrow, and can close."], "values": {"binding_energy_from_the_valence_band_top_eV": 929.84, "counted_from": "the valence band's top"}, "structure": {"cell": {"a": 4.061, "b": 13.928, "c": 10.247}, "sites": [["Ba", "4c", 0, 0.2525, 0.25], ["Cu", "4c", 0, 0.5329, 0.25], ["Sc", "4a", 0, 0, 0], ["Se", "4c", 0, 0.9345, 0.25], ["Se", "8f", 0, 0.3709, 0.5532]], "relaxed_in": "r²SCAN", "starting_structure": "a calculated one, made by putting other elements into a structure from the Materials Project or the Crystallography Open Database and relaxing it with the learned potential PET-OMat"}, "ground_state": {"method": "r²SCAN", "program": "dft", "energy_above_hull_meV_per_atom": 0, "magnetic_order": "none"}, "notes_on_the_results": {"notes": ["The same calculation in plain r²SCAN gives 935.61 eV. Part of that difference is the core's own, and alike in all of the element's crystals."]}, "run_times": {"this_property": ["HSE06 single point (12 atoms, 24 k-points): 20 s on 16 vCPUs (Intel Xeon).", "r²SCAN DFPT permittivity and Born charges with their ground state (12 atoms, 120 k-points, further k-points of its own for the field's response): 53 s on 16 vCPUs (AMD EPYC).", "pydefect, image-charge correction: 3 s on 4 vCPUs (AMD EPYC).", "HSE06 ΔSCF core-level binding energy from a ground state and a spin-polarised core-hole run (36 atoms, 8 k-points): 10 min on 32 vCPUs (AMD EPYC).", "r²SCAN single point (12 atoms, 24 k-points): 7 s on 4 vCPUs (Intel Xeon).", "r²SCAN ΔSCF core-level binding energy from a ground state and a spin-polarised core-hole run (36 atoms, 8 k-points): 71 s on 16 vCPUs (AMD EPYC).", "Together these used 6.2 vCPU-hours."]}}